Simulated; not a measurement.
{"formula": "MnNiAu", "space_group": "Cmcm", "property": "altermagnetism and spin splitting", "method": {"name": "r²SCAN", "program": "dft", "known_error": "Its classing of a given order agreed with a second analysis for all 137 antiferromagnets in our tests, so it is as sure as the calculated order and structure."}, "notes": ["The values leave out spin–orbit coupling.", "The remaining notes are on the crystal's structure and ground state.", "r²SCAN can give a metal moments that are too large, or that the real one lacks, and can choose the wrong order.", "r²SCAN's large moments on Mn made several metals' volumes over 5% too large in our tests."], "structure": {"cell": {"a": 3.82, "b": 11.363, "c": 3.907}, "sites": [["Mn", "4c", 0, 0.1013, 0.25], ["Ni", "4c", 0, 0.7486, 0.25], ["Au", "4c", 0, 0.4094, 0.25]], "relaxed_in": "r²SCAN", "starting_structure": "a calculated one from the Alexandria database"}, "values": {"is_altermagnet": false, "largest_spin_moment_within_a_sphere_μB": 3.91}, "ground_state": {"method": "r²SCAN", "program": "dft", "energy_above_hull_meV_per_atom": 68, "magnetic_order": "antiferromagnetic"}, "notes_on_the_results": {"notes": ["In the calculated order, spins are parallel out to 2.73 Å, and opposed in all of the Mn–Mn pairs at 3.02 Å and in none at 3.82 Å. The real crystal's pattern can be another.", "It isn't an altermagnet, since a translation takes one spin's atoms to the other's, which makes the two spins' bands the same at every k-point. None of the orders that were searched is one."]}}